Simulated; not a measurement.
{"formula": "PbRh2(SeO3)4", "space_group": "P1", "property": "electric field gradients and quadrupole couplings", "method": {"name": "r²SCAN", "program": "dft", "known_error": "In our tests on 74 crystals, 83 quadrupole couplings of various elements lay typically 10% from the measured ones, and within 25% four times in five, though small ones can be far off."}, "notes": ["The gradients are for atoms at rest. Vzz is the tensor's principal value of largest size. A coupling is the size of eQVzz/h, for the isotope's tabulated quadrupole moment Q (Stone, IAEA, INDC(NDS)-0833, 2021). A site's number counts its element's sites in the structure's order.", "Spin–orbit coupling is left out, which can move the gradients at and beside Pb. In our tests it moved some heavy elements' by next to nothing, and Bi's in Bi₂Se₃ by over half.", "We haven't compared a gradient at Pb with measurement, so the known error doesn't cover it.", "The remaining notes are on the crystal's structure and ground state.", "In our tests on compounds of Rh, Ir, Pd, Pt or Au with oxygen or a halogen, the gap in r²SCAN was typically 30 to 50% narrower than HSE06's, which may itself be too wide."], "caution": "Some of these results are doubtful; see the notes after them.", "values": {"sites": {"Pb": {"Vzz_1e21_V_per_m2": 15.8, "asymmetry": 0.26}, "Rh1": {"Vzz_1e21_V_per_m2": -3.91, "asymmetry": 0.14}, "Rh2": {"Vzz_1e21_V_per_m2": 1.7, "asymmetry": 0.34}, "Se1": {"Vzz_1e21_V_per_m2": -33.0, "asymmetry": 0.1}, "Se2": {"Vzz_1e21_V_per_m2": -32.7, "asymmetry": 0.16}, "Se3": {"Vzz_1e21_V_per_m2": -34.8, "asymmetry": 0.16}, "Se4": {"Vzz_1e21_V_per_m2": -35.3, "asymmetry": 0.21}, "O1": {"Vzz_1e21_V_per_m2": 15.0, "asymmetry": 0.39, "Vzz_axis": "towards a neighbouring Se", "isotope": "17O", "quadrupole_coupling_size_MHz": 9.31, "highest_NQR_line_MHz": 2.71}, "O2": {"Vzz_1e21_V_per_m2": 12.6, "asymmetry": 0.94, "Vzz_axis": "towards a neighbouring Se", "isotope": "17O", "quadrupole_coupling_size_MHz": 7.79, "highest_NQR_line_MHz": 2.08}, "O3": {"Vzz_1e21_V_per_m2": 13.4, "asymmetry": 0.87, "Vzz_axis": "towards a neighbouring Se", "isotope": "17O", "quadrupole_coupling_size_MHz": 8.29, "highest_NQR_line_MHz": 2.24}, "O4": {"Vzz_1e21_V_per_m2": 13.8, "asymmetry": 0.49, "Vzz_axis": "towards a neighbouring Se", "isotope": "17O", "quadrupole_coupling_size_MHz": 8.55, "highest_NQR_line_MHz": 2.46}, "O5": {"Vzz_1e21_V_per_m2": 14.0, "asymmetry": 0.56, "Vzz_axis": "towards a neighbouring Se", "isotope": "17O", "quadrupole_coupling_size_MHz": 8.67, "highest_NQR_line_MHz": 2.46}, "O6": {"Vzz_1e21_V_per_m2": 13.8, "asymmetry": 0.75, "Vzz_axis": "towards a neighbouring Se", "isotope": "17O", "quadrupole_coupling_size_MHz": 8.56, "highest_NQR_line_MHz": 2.36}, "O7": {"Vzz_1e21_V_per_m2": 13.9, "asymmetry": 0.63, "Vzz_axis": "towards a neighbouring Se", "isotope": "17O", "quadrupole_coupling_size_MHz": 8.63, "highest_NQR_line_MHz": 2.43}, "O8": {"Vzz_1e21_V_per_m2": 14.0, "asymmetry": 0.59, "Vzz_axis": "towards a neighbouring Se", "isotope": "17O", "quadrupole_coupling_size_MHz": 8.67, "highest_NQR_line_MHz": 2.45}, "O9": {"Vzz_1e21_V_per_m2": 14.1, "asymmetry": 0.48, "Vzz_axis": "towards a neighbouring Se", "isotope": "17O", "quadrupole_coupling_size_MHz": 8.7, "highest_NQR_line_MHz": 2.51}, "O10": {"Vzz_1e21_V_per_m2": 13.5, "asymmetry": 0.82, "Vzz_axis": "towards a neighbouring Se", "isotope": "17O", "quadrupole_coupling_size_MHz": 8.37, "highest_NQR_line_MHz": 2.28}, "O11": {"Vzz_1e21_V_per_m2": 12.7, "asymmetry": 0.95, "Vzz_axis": "at 13° to its shortest bond (to Se)", "isotope": "17O", "quadrupole_coupling_size_MHz": 7.84, "highest_NQR_line_MHz": 2.09}, "O12": {"Vzz_1e21_V_per_m2": 15.0, "asymmetry": 0.38, "Vzz_axis": "towards a neighbouring Se", "isotope": "17O", "quadrupole_coupling_size_MHz": 9.3, "highest_NQR_line_MHz": 2.72}}}, "structure": {"cell": {"a": 5.216, "b": 6.787, "c": 7.615, "alpha": 85.35, "beta": 91.16, "gamma": 84.86}, "sites": [["Pb", "1a", 0.0664, 0.0115, -0.0132], ["Rh", "1a", 0.4905, 0.5005, 0.0002], ["Rh", "1a", 0.9931, 0.9978, 0.501], ["Se", "1a", 0.4829, 0.2036, 0.667], ["Se", "1a", 0.5118, 0.7914, 0.3318], ["Se", "1a", 1.0017, 0.4473, 0.2535], ["Se", "1a", 0.977, 0.5519, 0.7481], ["O", "1a", 0.0205, 0.7003, 0.5635], ["O", "1a", 0.1445, 0.6545, 0.9155], ["O", "1a", 0.2087, 0.9165, 0.2976], ["O", "1a", 0.2988, 0.0073, 0.6681], ["O", "1a", 0.3131, 0.3714, 0.2086], ["O", "1a", 0.4204, 0.2483, 0.8836], ["O", "1a", 0.555, 0.7562, 0.1117], ["O", "1a", 0.6646, 0.6252, 0.7885], ["O", "1a", 0.6844, 0.9912, 0.339], ["O", "1a", 0.7796, 0.0759, 0.7083], ["O", "1a", 0.8365, 0.3471, 0.0851], ["O", "1a", 0.9652, 0.296, 0.4382]], "relaxed_in": "r²SCAN", "starting_structure": "a guess, made by putting other elements into another crystal's structure, and relaxing or resizing it with learned potentials"}, "ground_state": {"method": "r²SCAN", "program": "dft", "energy_above_hull_meV_per_atom": 0, "magnetic_order": "none"}, "notes_on_the_results": {"notes": ["By Löwdin's projections, O1's p orbital along the axis of Vzz holds 1.38 electrons, and the two across it 1.78 each on average; O12's p orbital along the axis of Vzz holds 1.38 electrons, and the two across it 1.78 each on average; O9's p orbital along the axis of Vzz holds 1.38 electrons, and the two across it 1.76 each on average. These counts move charge from anions to cations, so they compare only between sites with like neighbours, and to about 0.03 electron. In our tests such counts followed large changes of a gradient, but not always those of about 10%.", "Where the asymmetry is near 1, Vzz's sign and axis say little."]}, "run_times": {"this_property": ["r²SCAN single point with electric field gradients (19 atoms, 160 k-points): 15 s on 16 vCPUs (AMD EPYC).", "r²SCAN single point (19 atoms, 160 k-points): 36 s on 16 vCPUs (Intel Xeon).", "Together these used 14 vCPU-minutes."]}}